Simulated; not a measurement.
{"formula": "V5Ni7", "space_group": "C2/m", "property": "magnetic ground state among collinear orders", "method": {"name": "r²SCAN", "program": "dft", "known_error": "On metals of V to Ni other than oxides and halides in our tests, it told rightly whether a magnet has a net moment or is an antiferromagnet in 82 of 96, made strong magnets' net moments 14% too large on average, and gave moments to 13 of 22 that have no magnetic order. Its competing phases and elements may have used any of our builds. Put on one zero, their energies agreed within 0.13 meV per atom in nine of ten, but about one magnetic run in fifty ended in another state."}, "notes": ["The moments are spins alone, and a site's is that within a sphere whose radius is about 0.4 of its atom's shortest bond.", "A label such as V1 counts that element's sites, in the structure's order.", "Plain r²SCAN's moments in the antiferromagnetic metals that we tested were about right where the measured ones are large, but 1 to 2 μB too high where those are about 2 μB or less. Plain r²SCAN also gives moments, small or large, to many metals that have no magnetic order."], "caution": "Some of these results are doubtful; see the notes after them.", "structure": {"cell": {"a": 8.117, "b": 3.486, "c": 10.269, "beta": 109.42}, "sites": [["V", "2a", 0, 0, 0], ["V", "4i", 0.0114, 0, 0.7514], ["V", "4i", 0.3318, 0, 0.5786], ["Ni", "2c", 0, 0, 0.5], ["Ni", "4i", 0.3299, 0, 0.332], ["Ni", "4i", 0.331, 0, 0.085], ["Ni", "4i", 0.3382, 0, 0.8332]], "relaxed_in": "r²SCAN", "starting_structure": "a calculated one from the Alexandria database"}, "values": {"magnetic_order": "antiferromagnetic", "kind_of_order_is_decided_in_this_method": true, "net_moment_μB_per_formula_unit": 0.0, "site_moments_μB": {"V1": [0.72, -0.72], "V2": [0.32, -0.32], "V3": [0.27, -0.27], "Ni2": [0.12, -0.12]}, "list_of_orders": [{"order": "the ground state's order (spins opposed in half of the V3–V3 pairs at 2.44 Å, all of the V1–V1 pairs at 3.49 Å, half of the V1–V2 pairs at 4.31 Å and all at 4.34 Å)", "energy_meV_per_magnetic_atom": -14.5}, {"order": "spins opposed in all of the V3–V3 pairs at 2.44 Å and none of the V1–V1 pairs at 3.49 Å (0.5 μB on only 3/5 of the V)", "energy_meV_per_magnetic_atom": -10.9}, {"order": "spins opposed in all of the V3–V3 pairs at 2.44 Å, half of the V1–V1 pairs at 3.49 Å, all of the V1–V2 pairs at 4.31 Å and half at 4.34 Å (0.2 to 0.7 μB on only 3/5 of the V)", "energy_meV_per_magnetic_atom": -9.0}, {"order": "parallel spins (0.6 μB on only 1/5 of the V)", "energy_meV_per_magnetic_atom": 0}]}, "ground_state": {"method": "r²SCAN", "program": "dft", "energy_above_hull_meV_per_atom": 36}, "notes_on_the_results": {"notes": ["By their coarse meshes of k-points, the list's energies can be several meV off.", "Spins are opposed in all of the V1–V1 pairs at 3.49 Å and in half at 4.42 Å. The spins form alternating (1 1 −1) layers, 3.1 Å apart.", "This is the lowest state found from eight collinear starts. The list's distances and energies, per magnetic atom, are from rougher runs with fewer k-points, on the structure relaxed from parallel spins. With the two compared states relaxed and with the full k-points, this state lies 14.6 meV per magnetic atom below parallel spins. The list leaves out further states, from −7.8 up. The atoms that count as magnetic here are 1/5 of the V."]}}